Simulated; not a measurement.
{"formula": "Sr3BN3", "space_group": "P4/mmm", "property": "dielectric response", "method": {"name": "r²SCAN perturbation theory, at 0 K", "program": "dft", "known_error": "In our tests against measurements, in r²SCAN, electronic permittivities of main-group and closed-shell compounds were typically 4% too high (65 crystals), and static ones under 20 were 4% off (85, mostly measured at room temperature)."}, "notes": ["In our tests on crystals that have gaps under 1.5 eV and no Pb or Bi, the electronic permittivity was up to 40% off.", "The indices and the reflectance, at normal incidence, hold well below the gap and above the vibrations, and the polarisability is by Clausius and Mossotti's relation. A single permittivity is a mean over directions, and the single index and the reflectance follow from the mean electronic permittivity. The principal indices are listed lowest first, and the birefringence is their spread.", "Tensors have x along a and y in the plane of a and b, and a Born tensor is that of the atom at its site's listed position, with a row for each direction of the field. An element's sites are numbered in the structure's order.", "The listed frequencies are harmonic, at Γ and transverse, with each degenerate set given once. Stability away from Γ wasn't calculated."], "caution": "Some of these results are doubtful; see the notes after them.", "values": {"static_permittivity": 19.4, "electronic_permittivity": 5.11, "ionic_permittivity": 14.3, "refractive_index": 2.26, "principal_refractive_indices": [2.083, 2.083, 2.579], "birefringence": 0.495, "reflectance_below_the_gap": 0.149, "electronic_polarisability_Å3_per_formula_unit": 17.0, "static_permittivity_tensor": [[20.8, 0, 0], [0, 20.8, 0], [0, 0, 16.6]], "electronic_permittivity_tensor": [[4.34, 0, 0], [0, 4.34, 0], [0, 0, 6.65]], "born_charges_e": [{"site": "Sr1", "mean": 2.46, "tensor": [[2.5, 0, 0], [0, 2.5, 0], [0, 0, 2.39]]}, {"site": "Sr2", "mean": 2.36, "tensor": [[2.24, 0, 0], [0, 2.24, 0], [0, 0, 2.62]]}, {"site": "B", "mean": 0.9, "tensor": [[-0.36, 0, 0], [0, -0.36, 0], [0, 0, 3.43]]}, {"site": "N1", "mean": -3.53, "tensor": [[-3.17, 0, 0], [0, -3.17, 0], [0, 0, -4.24]]}, {"site": "N2", "mean": -2.28, "tensor": [[-1.72, 0, 0], [0, -1.72, 0], [0, 0, -3.4]]}], "infrared_active_frequencies_cm-1": [116, 139, 167, 203, 212, 464, 606, 1697], "permittivity_that_each_adds": [0.01, 1.34, 8.76, 0.98, 2.18, 0.91, 0.04, 0.11], "other_optical_frequencies_cm-1": [71, 206, 208, 1026], "highest_polar_longitudinal_frequency_cm-1": 1738}, "structure": {"cell": {"a": 3.825, "c": 8.395}, "sites": [["Sr", "1a", 0, 0, 0], ["Sr", "2h", 0.5, 0.5, 0.2858], ["B", "1b", 0, 0, 0.5], ["N", "1c", 0.5, 0.5, 0], ["N", "2g", 0, 0, 0.3392]], "relaxed_in": "r²SCAN", "starting_structure": "a calculated one from the Open Quantum Materials Database"}, "ground_state": {"method": "r²SCAN", "program": "dft", "energy_above_hull_meV_per_atom": 0, "magnetic_order": "none"}, "notes_on_the_results": {"notes": ["The k-mesh may be coarse for the vibrations. It wasn't refined further, since a small error in their forces would change the static permittivity by under 4%.", "The least direct gap is only 0.89 eV in r²SCAN, whose gaps are usually too narrow, so the electronic permittivity and the figures that grow with it may be too large. In our tests r²SCAN's ε∞ was 7% above measurement in GaAs, but 29% in Cu₂O, whose band edge has d states.", "Of the 14.3 that the ions add to the mean permittivity, 8.76 comes from the vibration at 167 cm⁻¹ (kinetic energy 90% N and 10% Sr), 2.18 from that at 212 cm⁻¹ (63% N, 20% B and 17% Sr) and 1.34 from that at 139 cm⁻¹ (69% Sr and 23% N). The polar vibrations' mean frequency, weighted by what each adds and taken over inverse squares, is 176 cm⁻¹.", "The lowest optical vibration's kinetic energy is 86% Sr and 14% N, and the highest one's 72% B and 28% N.", "The structure's symmetry forbids piezoelectricity.", "The remaining notes are on the crystal's structure and ground state.", "At its size, the gap in r²SCAN is typically 20 to 40% too narrow, by our tests, and can be under half the real one."]}, "run_times": {"this_property": ["r²SCAN DFPT Γ-point phonons, permittivity and Born charges with their ground state (7 atoms, 192 k-points, 605-point k-mesh for the density and further k-points of its own for the field's response): 23 s on 16 vCPUs (AMD EPYC)."]}}